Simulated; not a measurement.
{"formula": "In4Br7", "space_group": "R-3m", "property": "electric field gradients and quadrupole couplings", "method": {"name": "r²SCAN+rVV10", "program": "dft", "known_error": "In our tests on 74 crystals, 83 quadrupole couplings of various elements lay typically 10% from the measured ones, and within 25% four times in five, though small ones can be far off."}, "notes": ["The gradients are for atoms at rest. Vzz is the tensor's principal value of largest size. A coupling is the size of eQVzz/h, for the isotope's tabulated quadrupole moment Q (Stone, IAEA, INDC(NDS)-0833, 2021). A site's number counts its element's sites in the structure's order.", "Spin–orbit coupling is left out, which can move the gradients at and beside In. In our tests it moved some heavy elements' by next to nothing, and Bi's in Bi₂Se₃ by over half.", "The remaining notes are on the crystal's structure and ground state.", "A real form can lie above another if it is made at high pressure or temperature. DFT can also misrank two forms, as r²SCAN puts rutile above anatase, and hcp Co above bcc.", "The gap of a halide in r²SCAN+rVV10 is typically 25 to 35% too narrow, by our tests."], "caution": "Some of these results are doubtful; see the notes after them.", "structure": {"cell": {"a": 7.524, "c": 46.01}, "sites": [["In", "3a", 0, 0, 0], ["In", "3b", 0, 0, 0.5], ["In", "6c", 0, 0, 0.0839], ["In", "6c", 0, 0, 0.2091], ["In", "6c", 0, 0, 0.3514], ["Br", "6c", 0, 0, 0.1544], ["Br", "18h", 0.1532, 0.8468, 0.4386], ["Br", "18h", 0.168, 0.832, 0.9664]], "relaxed_in": "r²SCAN+rVV10", "starting_structure": "a measured one from the Crystallography Open Database"}, "values": {"sites": {"In1": {"Vzz_1e21_V_per_m2": 0.07, "asymmetry": 0.0, "isotope": "115In", "quadrupole_coupling_size_MHz": 1.31, "highest_NQR_line_MHz": 0.219}, "In2": {"Vzz_1e21_V_per_m2": -4.1, "asymmetry": 0.0, "isotope": "115In", "quadrupole_coupling_size_MHz": 76.5, "highest_NQR_line_MHz": 12.8}, "In3": {"Vzz_1e21_V_per_m2": -4.21, "asymmetry": 0.0, "isotope": "115In", "quadrupole_coupling_size_MHz": 78.7, "highest_NQR_line_MHz": 13.1}, "In4": {"Vzz_1e21_V_per_m2": 0.36, "asymmetry": 0.0, "isotope": "115In", "quadrupole_coupling_size_MHz": 6.63, "highest_NQR_line_MHz": 1.1}, "In5": {"Vzz_1e21_V_per_m2": -3.22, "asymmetry": 0.0, "isotope": "115In", "quadrupole_coupling_size_MHz": 60.2, "highest_NQR_line_MHz": 10.0}, "Br1": {"Vzz_1e21_V_per_m2": 36.8, "asymmetry": 0.0, "Vzz_axis": "along c (towards a neighbouring In)", "isotope": "79Br", "quadrupole_coupling_size_MHz": 274, "highest_NQR_line_MHz": 137}, "Br2": {"Vzz_1e21_V_per_m2": 32.4, "asymmetry": 0.08, "Vzz_axis": "towards a neighbouring In", "isotope": "79Br", "quadrupole_coupling_size_MHz": 242, "highest_NQR_line_MHz": 121}, "Br3": {"Vzz_1e21_V_per_m2": 16.3, "asymmetry": 0.98, "isotope": "79Br", "quadrupole_coupling_size_MHz": 122, "highest_NQR_line_MHz": 69.9}}}, "ground_state": {"method": "r²SCAN+rVV10", "program": "dft", "energy_above_hull_meV_per_atom": 35, "magnetic_order": "none"}, "notes_on_the_results": {"notes": ["By Löwdin's projections, Br1's p orbital along the axis of Vzz holds 1.56 electrons, and the two across it 1.91 each on average; Br2's p orbital along the axis of Vzz holds 1.59 electrons, and the two across it 1.87 each on average; Br3's p orbital along the axis of Vzz holds 1.68 electrons, and the two across it 1.83 each on average. These counts move charge from anions to cations, so they compare only between sites with like neighbours, and to about 0.03 electron. In our tests such counts followed large changes of a gradient, but not always those of about 10%.", "Where the asymmetry is near 1, Vzz's sign and axis say little.", "The remaining notes are on the crystal's structure and ground state.", "Another structure of this formula, one from the Materials Project in space group C2/c, lies 7 meV per atom below the crystal."]}, "run_times": {"this_property": ["r²SCAN+rVV10 single point with electric field gradients (22 atoms, 50 k-points): 12 s on 16 vCPUs (AMD EPYC).", "r²SCAN+rVV10 single point (22 atoms, 50 k-points): 15 s on 16 vCPUs (AMD EPYC).", "Together these used 7.2 vCPU-minutes."]}}